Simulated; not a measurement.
{"fragment": "Ta(NH)I5", "formula": "TaHNI5", "face": "ε-TaN(10-11)", "about": "Part of a network of reactions for the thermal atomic layer deposition of TaN on itself. The slab was cut from the crystal at rev-vdW-DF2's lattice (a = 5.210, c = 2.913 Å), and is 9.2 Å thick, with its lowest 58% of atoms held and N outermost. In rev-vdW-DF2 it had the lowest surface energy of 12 endings with the film's own formula, of 4 low-index faces that aren't polar, each in its smallest cell. In rev-vdW-DF2's tests of this slab with Cl, CO and an adatom, a finer k-mesh than the energies' moved an energy of adsorption by up to 0.02 eV (0.7%), a wider cell (where the site was the same) by 0.006 eV (0.3%), and more held layers by 0.03 eV (1.1%), where the percentages are of those energies' mean size. Vibrations are taken on a rigid slab, so by the reduced mass the stretch of a bond to one of its N, other than H's, can be a quarter or more too low. The film is taken to be this form of the crystal, though it may grow in another, or be amorphous.", "method": "Plane-wave PAW DFT. rev-vdW-DF2 made the structures and vibrations, from starts that learned potentials proposed, and r²SCAN+rVV10, optB88-vdW and RPBE are single points on those structures. optB88-vdW is close kin to rev-vdW-DF2, so their agreement shows little, and RPBE has no dispersion, so it binds large fragments too weakly. A star marks what is adsorbed. Each fragment is alone in its cell on a clean face, where a film that grows is crowded and rough. Energies are electronic, with no zero-point energy unless they say so. The slab is Ta48N48, with its lowest 56 atoms held, in a cell of 1.12 nm² by 27.5 Å, with a dipole correction. Its k-mesh is 2×2 shifted for structures and 3×3 shifted for energies, which are extrapolated from a Gaussian smearing of 0.2 eV. Each energy had a search for lower electronic states. rev-vdW-DF2's also tested for a magnet, and the other methods have spin only where it found one. Free molecules and solids were relaxed in rev-vdW-DF2 too, in cells and meshes of their own, and each method has one cutoff for them and the slab. Atoms count as bonded within 1.22 times the sum of their covalent radii plus 0.1 Å, and hollows of different stacking aren't told apart. Wavenumbers are with the slab held still, so by the reduced mass the stretch of a bond to one of its atoms is too low, by up to about half where that atom is much the lighter.", "search": "The learned potential PET-MAD relaxed 112 starts, which were made by docking it at random sites. It then tried 96 changes to the lowest. Another learned potential relaxed 144 more starts. DFT relaxed 5 of the proposed structures.", "known_errors": ["Against 9 binding energies of H, O and small molecules on Ru, Rh and Ir, derived from measurements, the mean absolute error was 0.33 eV (29% of the mean size) in rev-vdW-DF2, 0.49 (43%) in r²SCAN+rVV10, 0.33 (29%) in optB88-vdW and 0.29 (25%) in RPBE. In rev-vdW-DF2, all of them were too strong. RPBE's error is mostly that of NH₃ and two alkanes, which it binds too weakly or not at all. In rev-vdW-DF2, 7 differences between them of over 0.2 eV (0.61 on average) were 25% off, and 100% had the right sign. So rev-vdW-DF2 missed our pass mark (0.2 eV and 25%, with differences under 50% off and 85% right in sign). Trends between faces are barely tested. No measured case had a halogen, a precursor or a large ligand, or was on Mo or a compound.", "In all 26 whole reactions that were checked against tabulated enthalpies (of metal halides, carbonyls and RuO₄), all four methods put the way from the gaseous precursor to the film too far uphill, by a mean 1.6 to 1.9 eV a molecule (47% to 57% of the mean size). Their spread doesn't show this error, and how it's shared among the steps is unknown.", "A random 75 early fragments were searched again, about three times as hard and from another seed. In rev-vdW-DF2 that found a state over 0.1 eV lower (3% of a mean formation energy) in 6 of them, by at most 0.8 eV. The larger ones among them had had about 50 to 65 starts on PET-MAD, where later ones have 112."], "first_starts_that_became_something_else_on_PET-MAD": {"Ta(NH)I2* + 3 I*": 46, "Ta(NH)I3* + 2 I*": 34, "Ta(NH)I4* + I*": 21, "Ta(NH)I* + 4 I*": 3, "others": 2}, "formation_energy_eV": {"reaction": "Ta(solid) + 5 HI(g) + NH3(g) → Ta(NH)I5* + 3.5 H2(g)", "rev-vdW-DF2": -7.71, "r²SCAN+rVV10": -8.5, "optB88-vdW": -8.26, "RPBE": -4.98, "range": "3.52 eV, 48% of their mean size (0.79 eV without RPBE)", "signs": "agree"}, "in_rev-vdW-DF2": {"bonded": "Ta to 1 Ta; I to 1 Ta (×2); I to 3 Ta; N to 2 Ta", "bonds_to_the_slab_Å": {"Ta1–Ta(s)": [3.59], "I2–Ta(s)": [2.89], "I4–Ta(s)": [3.05, 3.18, 3.39], "I6–Ta(s)": [3.17], "N7–Ta(s)": [2.2, 2.26]}, "own_bonds_Å": {"Ta1–I2": 3.15, "Ta1–I3": 2.67, "Ta1–I4": 2.85, "Ta1–I5": 2.72, "Ta1–I6": 2.81, "Ta1–N7": 1.97, "Ta1–H8": 2.27, "N7–H8": 1.06}, "bader_charge_e": -1.26, "bader_charges_e": {"Ta1": 1.82, "I2": -0.47, "I3": -0.39, "I4": -0.36, "I5": -0.42, "I6": -0.41, "N7": -1.42, "H8": 0.39}, "work_function_eV": {"clean": 4.28, "with_it": 4.8}, "d_band_centre_of_the_bonded_atoms_when_clean_eV": 0.92, "moment_of_the_cell_μB": 0.45, "largest_move_of_a_slab_atom_Å": 0.23, "wavenumbers_cm-1": "21 24 26 33 42 51 51 56 58 63 86 92 100 108 132 137 183 189 328 399 664 755 926 2969", "structure_Å": "Ta1 0.00 0.00 2.76; I2 0.09 -3.11 2.26; I3 -2.49 -0.23 3.70; I4 2.62 -0.18 1.64; I5 1.35 -0.40 5.08; I6 0.19 2.78 2.47; N7 -0.39 0.09 0.83; H8 -1.31 0.59 1.00; Ta(s) 0.86 1.54 -0.37; Ta(s) 0.93 -3.64 -0.45; Ta(s) 2.26 -1.11 -1.23; Ta(s) 4.10 1.54 -0.88; Ta(s) -1.23 -1.07 -0.83"}, "doubts": ["Some of these results are doubtful; see the notes after them."], "notes_on_the_results": {"doubts": ["It has a moment in r²SCAN+rVV10 that differs from rev-vdW-DF2's by over 2 μB, so that energy may include the slab's own magnetism.", "It has a pose 0.37 eV lower in rev-vdW-DF2 that counts as broken, though its Ta–I distance is only 3.72 Å, so its energy depends on where a bond is taken to end.", "In DFT 4 of its 5 starts didn't stay whole, and the lowest of those became Ta(NH)I3* + 2 I*, so this minimum may be a high and short-lived one, whose energy is no guide to how strongly the face binds it."]}, "run_times": ["a search for a fragment's poses with the learned potential PET-MAD (104 atoms): 1,046 s on 16 vCPUs (AMD EPYC).", "relaxations with a learned potential, and not DFT (104 atoms): 16 s on one shared H100.", "rev-vdW-DF2 relaxation of a slab, 6 runs (96 to 104 atoms): 72 to 1,936 s each on 16 vCPUs (AMD EPYC, Intel Xeon).", "rev-vdW-DF2 single point on a slab, with a search for lower electronic states, 2 runs (96 atoms): 88 to 674 s each on 16 vCPUs (AMD EPYC, Intel Xeon).", "r²SCAN+rVV10 single point on a slab, with a search for lower electronic states (96 atoms): 280 s on 16 vCPUs (AMD EPYC).", "optB88-vdW single point on a slab, with a search for lower electronic states (96 atoms): 127 s on 16 vCPUs (Intel Xeon).", "RPBE single point on a slab, with a search for lower electronic states (96 atoms): 103 s on 16 vCPUs (Intel Xeon).", "rev-vdW-DF2 single point on a slab, with a search for lower electronic states (104 atoms): 1,250 s on 32 vCPUs (Intel Xeon).", "rev-vdW-DF2 force constants of an adsorbate by finite differences in the DFT code, 2 runs (104 atoms): 1,446 to 2,731 s each on 16 vCPUs (Intel Xeon).", "r²SCAN+rVV10 single point on a slab, with a search for lower electronic states (104 atoms): 1,365 s on 32 vCPUs (AMD EPYC).", "optB88-vdW single point on a slab, with a search for lower electronic states (104 atoms): 618 s on 32 vCPUs (AMD EPYC).", "RPBE single point on a slab, with a search for lower electronic states (104 atoms): 481 s on 32 vCPUs (AMD EPYC)."]}